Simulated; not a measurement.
{"series": "the step H in the N vacancy → the vacancy + H on a nearby anion, in a cell of charge +2, at the N vacancy of amorphous Si₃N₄ in a stack of Si₃N₄ on the polar faces of Al₀.₂₅Ga₀.₇₅N, by its depth at interface 1, the metal face, (0001), of Al₀.₂₅Ga₀.₇₅N under Si₃N₄", "what_changes": "its depth, and with it the local bonds and strain, which differ from site to site", "about": "These values are gathered from the members' own records, and the series may have further members that aren't given here. A pair of members is compared in the methods that have both. The methods disagree on it if two put it in opposite orders, each by more than any stated margin, and it's otherwise too close to tell if one is within that margin. Signs are counted likewise. A percentage is null where the mean size is within the margin. Agreement between methods doesn't show that they're right.", "quantities": [{"quantity": "the barrier from the start, in eV", "methods_and_checks": ["Plane-wave PAW DFT, with waves that fade out about a cutoff of 510 eV and end at 561, the one k-point (¼, ¼, ¼) and 0.01 eV of Gaussian smearing. A learned potential proposed each route, and r²SCAN and HSE06 each relaxed its ends and its elastic band, unless a member's note says otherwise. The other hybrids are single points on HSE06's path, and the other functionals on r²SCAN's. Each member has its own lowest route, so the partner atoms can differ, as well as what the series changes. A route has a start and an end. Each is this route's own local minimum, with the reactants or the products side by side, and their lowest form can lie well under it. Against 10 measured activation energies of H₂'s reaction with dangling bonds and of the H's loss, with zero-point terms, HSE06 was 0.35 eV off on average (16% of their size). That missed our marks, but beat predicting no change between like cases. The others' mean misses were: HISS 0.36 eV (17%), r²SCAN 0.39 eV (18%). At the Si and Ge of a channel, its barriers counted from H₂ in the gas were on average 0.33 eV too low (21%), and its energies to free an H atom 0.48 eV too high (18%). Some of the measured barriers count from H₂ dissolved in the oxide, which could move that first error by 0.1 eV (6%) either way. Those are all in Si, SiGe, SiC or SiO₂, and no other material's, passivant's or step's energy was checked."], "members": [{"member": "at a depth of 1.2 Å (N253, which was bonded to two Si and one Ga)", "note": "In HSE06 and r²SCAN the top still has the end's bonds unstretched. They change between other images, where a top of their own wasn't climbed, and could be higher. In HSE06 the path passes a well of at least 0.65 eV, so it is more than one step, and only one of its tops was climbed. In r²SCAN the path passes a well of at least 0.45 eV, so it is more than one step, and only one of its tops was climbed. In r²SCAN another route's end, with the products placed otherwise, lies 0.22 eV under this one's, so the barrier from there is that much higher.", "HSE06": 2.56, "HISS": 2.63, "r²SCAN": 2.52}, {"member": "at a depth of 1.5 Å (N240, which was bonded to two Si and one Ga)", "HSE06": 1.53, "HISS": 1.66, "r²SCAN": 1.39}, {"member": "at a depth of 3.4 Å (N262, which was bonded to three Si)", "HSE06": 1.5, "HISS": 1.76, "r²SCAN": 1.47}], "agreement": {"margin": 0.05, "all methods": {"on_each_member's_sign": {"agree": 3, "disagree": 0}, "on_each_pair's_order": {"agree": 2, "disagree": 0, "too_close_to_tell": 1}}, "HISS against HSE06": {"on_each_member's_sign": {"agree": 3, "disagree": 0}, "on_each_pair's_order": {"agree": 2, "disagree": 0, "too_close_to_tell": 1}, "mean_difference": 0.153, "mean_absolute_difference_as_percent_of_the_mean_size": 8.2, "mean_absolute_difference_in_changes_between_members_as_percent_of_their_mean_size": 17.9}, "r²SCAN against HSE06": {"on_each_member's_sign": {"agree": 3, "disagree": 0}, "on_each_pair's_order": {"agree": 2, "disagree": 0, "too_close_to_tell": 1}, "mean_difference": -0.07, "mean_absolute_difference_as_percent_of_the_mean_size": 3.8, "mean_absolute_difference_in_changes_between_members_as_percent_of_their_mean_size": 10.4}}}, {"quantity": "the reverse barrier, in eV", "methods_and_checks": ["Plane-wave PAW DFT, with waves that fade out about a cutoff of 510 eV and end at 561, the one k-point (¼, ¼, ¼) and 0.01 eV of Gaussian smearing. A learned potential proposed each route, and r²SCAN and HSE06 each relaxed its ends and its elastic band, unless a member's note says otherwise. The other hybrids are single points on HSE06's path, and the other functionals on r²SCAN's. Each member has its own lowest route, so the partner atoms can differ, as well as what the series changes. A route has a start and an end. Each is this route's own local minimum, with the reactants or the products side by side, and their lowest form can lie well under it. Against 10 measured activation energies of H₂'s reaction with dangling bonds and of the H's loss, with zero-point terms, HSE06 was 0.35 eV off on average (16% of their size). That missed our marks, but beat predicting no change between like cases. The others' mean misses were: HISS 0.36 eV (17%), r²SCAN 0.39 eV (18%). At the Si and Ge of a channel, its barriers counted from H₂ in the gas were on average 0.33 eV too low (21%), and its energies to free an H atom 0.48 eV too high (18%). Some of the measured barriers count from H₂ dissolved in the oxide, which could move that first error by 0.1 eV (6%) either way. Those are all in Si, SiGe, SiC or SiO₂, and no other material's, passivant's or step's energy was checked."], "members": [{"member": "at a depth of 1.2 Å (N253, which was bonded to two Si and one Ga)", "note": "In HSE06 and r²SCAN the top still has the end's bonds unstretched. They change between other images, where a top of their own wasn't climbed, and could be higher. In HSE06 the path passes a well of at least 0.65 eV, so it is more than one step, and only one of its tops was climbed. In r²SCAN the path passes a well of at least 0.45 eV, so it is more than one step, and only one of its tops was climbed. In r²SCAN another route's end, with the products placed otherwise, lies 0.22 eV under this one's, so the barrier from there is that much higher.", "HSE06": 2.44, "HISS": 2.42, "r²SCAN": 2.4}, {"member": "at a depth of 1.5 Å (N240, which was bonded to two Si and one Ga)", "HSE06": 2.4, "HISS": 2.61, "r²SCAN": 2.24}, {"member": "at a depth of 3.4 Å (N262, which was bonded to three Si)", "HSE06": 1.92, "HISS": 2.1, "r²SCAN": 1.79}], "agreement": {"margin": 0.05, "all methods": {"on_each_member's_sign": {"agree": 3, "disagree": 0}, "on_each_pair's_order": {"agree": 2, "disagree": 1}}, "HISS against HSE06": {"on_each_member's_sign": {"agree": 3, "disagree": 0}, "on_each_pair's_order": {"agree": 2, "disagree": 0, "too_close_to_tell": 1}, "mean_difference": 0.123, "mean_absolute_difference_as_percent_of_the_mean_size": 6.1, "mean_absolute_difference_in_changes_between_members_as_percent_of_their_mean_size": 44.2}, "r²SCAN against HSE06": {"on_each_member's_sign": {"agree": 3, "disagree": 0}, "on_each_pair's_order": {"agree": 2, "disagree": 0, "too_close_to_tell": 1}, "mean_difference": -0.11, "mean_absolute_difference_as_percent_of_the_mean_size": 4.9, "mean_absolute_difference_in_changes_between_members_as_percent_of_their_mean_size": 23.1}}}, {"quantity": "the reaction energy, in eV", "methods_and_checks": ["Plane-wave PAW DFT, with waves that fade out about a cutoff of 510 eV and end at 561, the one k-point (¼, ¼, ¼) and 0.01 eV of Gaussian smearing. A learned potential proposed each route, and r²SCAN and HSE06 each relaxed its ends and its elastic band, unless a member's note says otherwise. The other hybrids are single points on HSE06's path, and the other functionals on r²SCAN's. Each member has its own lowest route, so the partner atoms can differ, as well as what the series changes. A route has a start and an end. Each is this route's own local minimum, with the reactants or the products side by side, and their lowest form can lie well under it. Against 10 measured activation energies of H₂'s reaction with dangling bonds and of the H's loss, with zero-point terms, HSE06 was 0.35 eV off on average (16% of their size). That missed our marks, but beat predicting no change between like cases. The others' mean misses were: HISS 0.36 eV (17%), r²SCAN 0.39 eV (18%). At the Si and Ge of a channel, its barriers counted from H₂ in the gas were on average 0.33 eV too low (21%), and its energies to free an H atom 0.48 eV too high (18%). Some of the measured barriers count from H₂ dissolved in the oxide, which could move that first error by 0.1 eV (6%) either way. Those are all in Si, SiGe, SiC or SiO₂, and no other material's, passivant's or step's energy was checked."], "members": [{"member": "at a depth of 1.2 Å (N253, which was bonded to two Si and one Ga)", "note": "In HSE06 and r²SCAN the top still has the end's bonds unstretched. They change between other images, where a top of their own wasn't climbed, and could be higher. In HSE06 the path passes a well of at least 0.65 eV, so it is more than one step, and only one of its tops was climbed. In r²SCAN the path passes a well of at least 0.45 eV, so it is more than one step, and only one of its tops was climbed. In r²SCAN another route's end, with the products placed otherwise, lies 0.22 eV under this one's, so the barrier from there is that much higher.", "HSE06": 0.12, "HISS": 0.21, "r²SCAN": 0.12}, {"member": "at a depth of 1.5 Å (N240, which was bonded to two Si and one Ga)", "HSE06": -0.87, "HISS": -0.95, "r²SCAN": -0.84}, {"member": "at a depth of 3.4 Å (N262, which was bonded to three Si)", "HSE06": -0.41, "HISS": -0.34, "r²SCAN": -0.33}], "agreement": {"margin": 0.05, "all methods": {"on_each_member's_sign": {"agree": 3, "disagree": 0}, "on_each_pair's_order": {"agree": 3, "disagree": 0}}, "HISS against HSE06": {"on_each_member's_sign": {"agree": 3, "disagree": 0}, "on_each_pair's_order": {"agree": 3, "disagree": 0}, "mean_difference": 0.0267, "mean_absolute_difference_as_percent_of_the_mean_size": 17.1, "mean_absolute_difference_in_changes_between_members_as_percent_of_their_mean_size": 17.2}, "r²SCAN against HSE06": {"on_each_member's_sign": {"agree": 3, "disagree": 0}, "on_each_pair's_order": {"agree": 3, "disagree": 0}, "mean_difference": 0.0367, "mean_absolute_difference_as_percent_of_the_mean_size": 7.9, "mean_absolute_difference_in_changes_between_members_as_percent_of_their_mean_size": 8.1}}}]}